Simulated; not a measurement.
{"formula": "Rb3Sr2TaO6", "space_group": "C2/m", "property": "relaxed structure and formation energy", "method": {"name": "r²SCAN", "program": "dft", "known_error": "On oxides and halides in our tests, it missed measured formation enthalpies by 0.07 eV per atom and volumes by 1% on average. Its competing phases and elements may have used any of our builds. Put on one zero, their energies agreed within 0.13 meV per atom in nine of ten, but about one magnetic run in fifty ended in another state."}, "notes": ["A learned potential took the relaxation's first steps, and DFT finished it. No distortion of lower symmetry was looked for, except any that an order of spins or orbitals brings, so the crystal may be unstable against one.", "The values with spin–orbit coupling rest on a further run, with no atom moved. All the others leave it out.", "The hull is built from a list of measured and predicted phases of these elements, in the same method. Most of those were relaxed by a learned potential and then loosely by DFT, which in a few left the potential's cell as it was.", "In our tests the cohesive energies of 22 transition metals missed by 0.4 eV per atom on average, and a compound carries its elements' errors in proportion.", "A label such as Rb1 counts that element's sites, in the structure's order.", "The formation energy is relative to bcc Rb, fcc Sr (ferromagnetic in r²SCAN, unlike the real metal; the moments lower that metal by about 8 meV per Sr atom), bcc Ta and O₂ molecules.", "Our list of phases has no other structure of this formula, so none was compared.", "In a wide-gap oxide of Ti, V, Nb, Ta, Mo or W, the gap in r²SCAN is typically 0 to 15% below the measured edge of absorption, by our tests."], "structure": {"cell": {"a": 6.142, "b": 10.628, "c": 6.719, "beta": 107.67}, "sites": [["Rb", "2a", 0, 0, 0], ["Rb", "4g", 0, 0.333, 0], ["Sr", "4h", 0, 0.1667, 0.5], ["Ta", "2d", 0, 0.5, 0.5], ["O", "4i", 0.2853, 0, 0.679], ["O", "8j", 0.1965, 0.3628, 0.6773]], "relaxed_in": "r²SCAN", "before_relaxation": {"source": "a calculated one from the Alexandria database", "space_group": "C2/m", "cell": {"a": 6.207, "b": 10.746, "c": 6.789, "beta": 107.71}, "sites": [["Rb", "2a", 0, 0, 0], ["Rb", "4g", 0, 0.3344, 0], ["Sr", "4h", 0, 0.1667, 0.5], ["Ta", "2d", 0, 0.5, 0.5], ["O", "4i", 0.2849, 0, 0.6783], ["O", "8j", 0.1966, 0.3628, 0.6772]]}}, "values": {"formation_energy_eV_per_atom": -2.582, "energy_above_hull_meV_per_atom": 21, "cohesive_energy_eV_per_atom": 5.15, "band_gap_eV": 3.93, "gap_is_direct": false, "least_direct_gap_eV": 3.95, "density_g_per_cm3": 5.63, "volume_Å3_per_atom": 17.41, "magnetic_order": "none", "formation_energy_with_spin_orbit_eV_per_atom": -2.58, "band_gap_with_spin_orbit_eV": 3.94, "least_direct_gap_with_spin_orbit_eV": 3.95, "dimensions_of_bonding": 3, "is_polar": false, "nearest_neighbours_Å": {"Ta–O": 2.03, "Sr–O": 2.52, "Rb–O": 2.79}, "neighbours": {"Rb1": "6 O (4 at 2.80 and 2 at 3.16 Å)", "Rb2": "6 O (2 at 2.79, 2 at 2.80 and 2 at 3.17 Å)", "Sr": "6 O (4 at 2.52 and 2 at 2.53 Å)", "Ta": "6 O (4 at 2.03 and 2 at 2.04 Å) [TaO₆ octahedron]", "O1": "1 Ta at 2.04 Å, 2 Sr at 2.53 Å and 3 Rb (2 at 2.79 and 1 at 3.16 Å)", "O2": "1 Ta at 2.03 Å, 2 Sr at 2.52 Å and 3 Rb (2 at 2.80 and 1 at 3.17 Å)"}, "shortest_distances_of_other_pairs_Å": {"Rb–Rb": 3.54, "Sr–Ta": 3.54, "Sr–Sr": 3.54, "Rb–Sr": 3.8, "Rb–Ta": 3.8}, "lowest_mixture_of_other_formulas": [{"formula": "Rb3TaO4", "space_group": "Pnma", "share_of_atoms": 0.667, "formation_energy_eV_per_atom": -2.416, "structure_is_from": "Alexandria"}, {"formula": "SrO", "space_group": "Fm-3m", "share_of_atoms": 0.333, "formation_energy_eV_per_atom": -2.976, "structure_is_from": "the Materials Project"}], "energy_above_that_mixture_meV_per_atom": 21}, "notes_on_the_results": {"notes": ["Through its 6 O, Sr shares edges with 3 Sr and 3 Ta. Through its 6 O, Ta shares edges with 6 Sr. That count leaves out Rb.", "No moments survive from a start with parallel spins.", "The band gap is indirect, from a point near k = (0.11, 0, 0.28) to Γ. The least direct gap lies at Γ. Here k is in the reciprocal axes of the conventional cell."]}, "run_times": {"relaxation_and_ground_state": ["The learned potential PET-MAD, first guess at the structure, which DFT may not use (12 atoms): 15 s on 4 vCPUs (AMD EPYC).", "r²SCAN single point, 3 runs (12 atoms): from 8 s (30 k-points) to 22 s (192 k-points) on 4 vCPUs (Intel Xeon), summing to 49 s.", "r²SCAN relaxation (12 atoms, 45 k-points, 5 steps): 18 s on 4 vCPUs (Intel Xeon).", "r²SCAN single point with band energies (12 atoms, 45 k-points, bands at 119 k-points): 13 s on 16 vCPUs (Intel Xeon).", "r²SCAN single point with band energies, 2 runs (12 atoms, 45 k-points): 15 s (bands at 27 k-points) and 18 s (bands at 44 k-points) on 4 vCPUs (Intel Xeon).", "r²SCAN+SOC single point with band energies (12 atoms, 30 k-points, bands at 11 k-points): 10 s on 16 vCPUs (Intel Xeon).", "Together these used 14 vCPU-minutes."]}}